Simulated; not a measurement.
{"formula": "WICl3", "space_group": "C2/c", "property": "band gap", "method": {"name": "HSE06, without phonons or spin–orbit coupling", "program": "dft", "known_error": "In our one test on a magnet of a 4d or 5d metal HSE06's gap was about 2 eV wider than the measured one, and in 44 magnetic insulators of 3d metals it missed by 0.7 eV on average."}, "notes": ["Spin–orbit coupling, which is left out, may narrow this gap.", "In our tests on 207 iodides, it took 0.2 eV off the gap in the median, and up to 0.5.", "An atomic sphere holds only a third to three quarters of a 4d or 5d ion's spin.", "Coordinates of k are in the reciprocal axes of the conventional cell.", "The remaining notes are on the crystal's structure and ground state.", "The magnetic orders were compared without spin–orbit coupling, which is strong on W, and can change which is lowest.", "r²SCAN+U+rVV10 can choose the wrong magnetic order, or give one to a crystal that really has none.", "With a U, an order of the d orbitals can distort a crystal far more than it really does."], "caution": "The crystal's structure or ground state is in some doubt; see the notes after the results.", "structure": {"cell": {"a": 11.114, "b": 9.243, "c": 11.095, "beta": 93.76}, "sites": [["W", "8f", 0.1322, 0.245, 0.382], ["I", "4e", 0, 0.037, 0.25], ["I", "4e", 0, 0.4562, 0.25], ["Cl", "8f", 0.0143, 0.2523, 0.9784], ["Cl", "8f", 0.2291, 0.2503, 0.7654], ["Cl", "8f", 0.2481, 0.0645, 0.4987]], "relaxed_in": "r²SCAN+U+rVV10 (U = 3 eV on W)", "starting_structure": "a calculated one from the Alexandria database"}, "values": {"band_gap_eV": 1.13, "gap_type": "indirect", "valence_top_at": "zone-boundary point k = (1, 0, −0.5)", "conduction_bottom_at": "zone-boundary point k = (0, 0, 0.5)", "least_direct_gap_eV": 1.26, "least_direct_gap_at": "zone-boundary point k = (0.5, 0.5, 0)", "band_gap_with_spin_orbit_eV": null, "sizes_of_the_largest_moments_within_atomic_spheres_μB": {"W": 1.16}}, "ground_state": {"method": "r²SCAN+U+rVV10", "program": "dft", "energy_above_hull_meV_per_atom": 117, "band_gap_eV": 1.16, "band_gap_with_spin_orbit_eV": 1.15, "magnetic_order": "antiferromagnetic"}, "notes_on_the_results": {"notes": ["HSE06 with spin–orbit coupling isn't set up here for magnets. The change that the coupling makes in r²SCAN+U+rVV10 would leave a gap of 1.12 eV, but what it does to this partly filled shell there needn't hold in HSE06.", "The remaining notes are on the crystal's structure and ground state.", "The crystal's relaxation began in space group Immm with 10 atoms in the primitive cell, and didn't keep that symmetry.", "A U works against bonds between atoms of Mo or W, and favours moments in their place. In this crystal, atoms of Mo or W have moments, and their polyhedra share edges or faces. Not all such neighbours really bond. But if these do, their moments, their couplings and the gap may be false, and a form with shorter bonds may be more stable.", "The gap in r²SCAN+U+rVV10 may be too narrow, but a U on Mo or W can also open a gap in a crystal that is really a metal."]}, "run_times": {"this_property": ["HSE06 single point with band energies (20 atoms, 16 k-points, bands at 3 k-points, spin-polarised): 2.7 min on 16 vCPUs (Intel Xeon).", "HSE06 single point with band energies (20 atoms, 16 k-points, bands at 3 k-points, spin-polarised): 2.9 min on 32 vCPUs (Intel Xeon).", "PBEsol+U single point, 2 runs (20 atoms, 4 k-points, spin-polarised): 10 to 12 s each on 4 vCPUs (Intel Xeon).", "PBEsol+U search for the lowest filling of the orbitals (20 atoms, 4 k-points, spin-polarised, light settings): 1.7 min on 4 vCPUs (Intel Xeon).", "Together these used 2.4 vCPU-hours."]}}